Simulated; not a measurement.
{"title": "Dissociative adsorption, on W(110), with half a layer of O in threefold hollows (2×1): WF₆ dissociates at its bond to F", "sort": "dissociative adsorption", "process": "Steps of this sort occur in chemical vapour and atomic layer deposition. These molecules and this surface are one of many combinations that were calculated for comparison, and need not be a working process.", "equation": "WF₆ → WF₅* + F*", "notation": "A star marks what is bound to the surface.", "surface": "W(110), with half a layer of O in threefold hollows (2×1)", "molecules": ["WF₆, tungsten hexafluoride"], "series": [{"series": "on several surfaces: WF₆ dissociates at its bond to F", "what_changes": "the surface", "here": "W(110), with half a layer of O in threefold hollows (2×1)"}], "method": {"slab": "The slab was cut from the bulk crystal, with 4 atomic layers. The lowest 2 are held at the bulk's places. The cell has r²SCAN+rVV10's own lattice constants. For this record DFT relaxed all but the 32 held atoms of the slab's 72 (W₆₄O₈), in a periodic cell of 10.95 by 10.95 Å at 109° (1.13 nm²) that is 25 Å high.", "dft": "Plane-wave PAW DFT in our DFT code, with a cutoff of 570 eV (around which the plane waves fade out), a 3×3 mesh of k-points centred on Γ, Gaussian smearing of 0.2 eV and a dipole correction. Each gas is one molecule in a box, at the same cutoff. Structures were converged on r²SCAN+rVV10's own forces, to 0.03 eV/Å unless a doubt says otherwise, by our optimiser, in which a learned potential only chooses the next point. Each energy is then a single point with a search for lower electronic states, magnetic ones included. The values in rev-vdW-DF2 and RPBE are such single points on r²SCAN+rVV10's structures, and not those methods' own minima or saddles. RPBE has no dispersion term, so can put a state that dispersion binds, as it does a large adsorbed molecule, far too high.", "search": "Paths were searched with the potential PET-MAD (PET-MAD-S 1.6, learned from r²SCAN without spin), with D3(BJ) added. From 18 choices of reacting atoms it relaxed 224 poses with the bonds half made, tried to climb from 32 of them to saddles, and drove the bonds from 20 other starts, and found 31 paths, repeats included. The choices were of these sorts: with the molecule's W brought to an O atom bonded to three W, and its F to a W atom bonded to one O and ten W; with the molecule's W brought to an O atom bonded to three W, and its F to a W atom bonded to two O and ten W; over one W atom; with the molecule's W brought to a W atom bonded to one O and ten W, and its F to a W atom bonded to one O and ten W; with the molecule's W brought to a W atom bonded to two O and ten W, and its F to a W atom bonded to one O and ten W; with the molecule's W brought to a W atom bonded to one O and ten W, and its F to a W atom bonded to two O and ten W; with only the ligand brought to a W atom bonded to one O and ten W. A second learned potential made 180 further searches for saddles and relaxed 200 poses of the adsorbed gas. The path that is given began as the second potential's proposal. 9 of the lowest paths were then tried in DFT. The record gives one that runs downhill from the gas if there is one, and otherwise the lowest, preferring those without side reactions. Each saddle has a negative curvature in DFT, and was followed down on both sides. A lower path, or another reaction altogether, may exist. Any barrier between the gas and the path's start wasn't searched for in DFT.", "zero_point_terms": "They are harmonic, from the vibrations of 9 atoms at and around the reacting bonds, with all the others held. Each is for r²SCAN+rVV10's own states, and needn't suit a method whose value is between others.", "warnings": "The optimiser's points go through the program's interface for dynamics, which can warn of a trajectory's energy whenever the search jumps to an unrelated structure. A real change of electronic state at a given structure shows against its single point, and is then listed as a doubt."}, "known_errors": ["This sort of step missed our check against measurements. Against 10 barriers from the gas to the dissociation of H₂, CH₄ and NH₃ on elemental metals, derived from experiments, r²SCAN+rVV10 was off by 0.34 eV on average (55% of their mean size), and too low in 9. Of 24 differences over 0.3 eV between those cases, r²SCAN+rVV10 had the right sign in 24, and was off by 0.26 eV (35%) on average. Most of the references are for a rigid face, where ours relaxes. That of H₂ on Ru is on the way in from the gas, where ours is a later saddle. No precursor was checked.", "In 97 random steps of this kind, searched with one potential, a second search with twice the tries found a path more than 0.1 eV lower, or one with no barrier, in 16, where barriers averaged 0.9 eV. Three slower ones hadn't ended, and neither search can find a mechanism that wasn't among its routes.", "On our structures, mostly of non-metals, VASP's single points repeated 133 of r²SCAN+rVV10's barriers to 0.008 eV on average (1% of their mean size), and 159 reaction energies to 0.012 eV (1%). A finer k-mesh moved such values by under 0.01 eV on average (under 1%), and by 0.17 eV at most.", "Energies are electronic ones, extrapolated to no smearing, with no zero-point, thermal or entropy terms and no spin–orbit coupling. They hold for this slab and coverage, and the slab's size wasn't varied for this case."], "doubts": ["Some of these results are doubtful; see the notes after them."], "reacting_bonds": {"site_and_mechanism": "with the molecule's W brought to a W atom bonded to one O and ten W, and its F to a W atom bonded to one O and ten W", "bonds_to_break": ["W73–F74"], "pairs_that_the_search_drew_together": ["W73–W51", "F74–W52"]}, "outcome": "One saddle was found on the path.", "values": [{"quantity": "barrier, for a part of the step", "definition": "The energy of the saddle less that of the adsorbed complex. The path itself starts 0.11 eV above the latter, and no barrier between those two was calculated.", "eV": {"r²SCAN+rVV10": 0.29, "rev-vdW-DF2": 0.29, "RPBE": 0.6}, "agreement": "The slab's 2 methods with dispersion span 0.00 eV, or 0% of r²SCAN+rVV10's value.", "zero_point_term_to_add_eV": {"r²SCAN+rVV10": 0.02}}, {"quantity": "saddle's energy from the gas, for a part of the step", "definition": "The energy of the saddle less that of the reactants apart. It's negative where the saddle lies below the gas's level.", "eV": {"r²SCAN+rVV10": -0.47, "rev-vdW-DF2": -0.05, "RPBE": 1.23}, "agreement": "The slab's 2 methods with dispersion agree on the sign, and span 0.42 eV, or 89% of r²SCAN+rVV10's value. RPBE, without dispersion, has the opposite sign to r²SCAN+rVV10.", "zero_point_term_to_add_eV": {"r²SCAN+rVV10": 0.0}}, {"quantity": "reverse barrier, for a part of the step", "definition": "The energy of the saddle less that of the path's end.", "eV": {"r²SCAN+rVV10": 0.45, "rev-vdW-DF2": 0.56, "RPBE": 0.74}, "agreement": "The slab's 2 methods with dispersion span 0.11 eV, or 24% of r²SCAN+rVV10's value.", "zero_point_term_to_add_eV": {"r²SCAN+rVV10": 0.01}}, {"quantity": "largest rise", "definition": "Each method's own largest rise from one state to a later one, between the reactants and the products, among the states that it calculated. In r²SCAN+rVV10 it's from the adsorbed complex to the saddle.", "eV": {"r²SCAN+rVV10": 0.29, "rev-vdW-DF2": 0.29, "RPBE": 1.23}, "agreement": "The slab's 2 methods with dispersion span 0.00 eV, or 0% of r²SCAN+rVV10's value.", "zero_point_term_to_add_eV": {"r²SCAN+rVV10": 0.02}}, {"quantity": "adsorption energy", "definition": "The energy of the adsorbed complex less that of the reactants apart. It's negative where the gas binds, before it reacts. Only places near the reacting sites were searched.", "eV": {"r²SCAN+rVV10": -0.76, "rev-vdW-DF2": -0.34, "RPBE": 0.64}, "agreement": "The slab's 2 methods with dispersion agree on the sign, and span 0.42 eV, or 55% of r²SCAN+rVV10's value. RPBE, without dispersion, has the opposite sign to r²SCAN+rVV10.", "zero_point_term_to_add_eV": {"r²SCAN+rVV10": -0.02}}, {"quantity": "reaction energy", "definition": "The energy of the path's end less that of the reactants apart. It's negative where the step releases energy. The product is the minimum in which this path ends, and may not be the lowest.", "eV": {"r²SCAN+rVV10": -0.92, "rev-vdW-DF2": -0.61, "RPBE": 0.5}, "agreement": "The slab's 2 methods with dispersion agree on the sign, and span 0.31 eV, or 34% of r²SCAN+rVV10's value. RPBE, without dispersion, has the opposite sign to r²SCAN+rVV10.", "zero_point_term_to_add_eV": {"r²SCAN+rVV10": -0.01}}, {"quantity": "reaction energy to the lowest product found", "definition": "The same equation's energy, to the lowest product of a separate search over sites and conformers, which a learned potential proposed and DFT relaxed. No path to that product was calculated. This case's series take this value. Its route or site, before it relaxed: with the molecule's W brought to a W atom bonded to one O and ten W, and its F to a W atom bonded to two O and ten W. In it F74 is bonded to W52, W49 and W64. It's the lower of the two in r²SCAN+rVV10, but in RPBE the product of the plain reaction energy lies lower.", "eV": {"r²SCAN+rVV10": -1.29, "rev-vdW-DF2": -0.72, "RPBE": 0.94}, "agreement": "The slab's 2 methods with dispersion agree on the sign, and span 0.57 eV, or 44% of r²SCAN+rVV10's value. RPBE, without dispersion, has the opposite sign to r²SCAN+rVV10."}], "notes": ["Where two minima follow each other on the path, the saddle between them wasn't located. They can differ in conformation or in bonding.", "The first search's path had its top at -0.47 eV from the reactants apart in r²SCAN+rVV10, and a saddle at which none of the step's bonds was clearly changing. So the search was repeated from another seed. That gave a path whose saddles and end reach -0.42 eV, and whose last energy, with any further reactions, is -0.85 eV. It was less sound or not clearly better, so this record gives the first. The first's last energy is -0.92 eV.", "No rate is given, since the barrier or the vibrations that were calculated don't support one."], "states": {"about": "All of these are r²SCAN+rVV10's, unless a key names another method. An atom's number is its place in the cell, and a bonded neighbour is any atom within about 1.3 times the sum of the covalent radii, which at a saddle can be a mere contact. Energies count from the surface before the step, with any arriving gas far away. An imaginary wavenumber is from DFT's curvature along a direction that the optimiser's model gave, so its size is a lower limit. Atoms' moments are Hirshfeld's. Where a molecule has no bound empty level, its LUMO is a state of its box. A d band's centre is taken from 10 eV below the Fermi level to 5 eV above. The dipole is the whole cell's, and is positive where its positive end is on top.", "in_order": [{"state": "the surface before the step", "is": "a minimum", "bonded_neighbours_Å": {"W51": "O67 2.04, 10 W at 2.63 to 3.20", "W52": "O68 2.04, 10 W at 2.63 to 3.19"}, "bader_charges_e": {"W51": 0.38, "W52": 0.38}, "work_function_eV": 5.13, "d_band_centres_from_the_fermi_level_eV": {"W51": -0.55, "W52": -0.55}, "dipole_e_Å": 0.0}, {"state": "the arriving gas", "is": "a molecule of WF₆", "lengths_Å": {"W73–F74": 1.84}, "bonded_neighbours_Å": {"W73": "F79 1.84, F78 1.84, F77 1.84, F74 1.84, F75 1.84, F76 1.84", "F74": "W73 1.84"}, "bader_charges_e": {"W73": 3.51, "F74": -0.58}, "homo_lumo_gap_eV": {"r²SCAN+rVV10": 5.94}}, {"state": "the adsorbed complex", "is": "a minimum off the path, the lowest that was found with the gas whole, which may lie at another site", "energy_eV": -0.76, "lengths_Å": {"W73–F74": 1.85, "F75–W57": 2.23, "F76–W58": 2.26}, "bonded_neighbours_Å": {"W57": "O69 2.09, F75 2.23, 10 W at 2.64 to 3.23", "W58": "O70 2.09, F76 2.26, 10 W at 2.63 to 3.23", "W73": "F78 1.83, F77 1.84, F74 1.85, F79 1.85, F76 2.00, F75 2.00", "F74": "W73 1.85", "F75": "W73 2.00, W57 2.23", "F76": "W73 2.00, W58 2.26"}, "bader_charges_e": {"W57": 0.6, "W58": 0.58, "W73": 3.16, "F74": -0.6, "F75": -0.73, "F76": -0.73, "sum over the atoms from the gas": -0.69}, "moments_muB": {"cell": 0.82, "W57": 0.0, "W58": 0.0, "W73": 0.64, "F74": 0.07, "F75": 0.02, "F76": 0.03}, "work_function_eV": 5.66, "dipole_e_Å": -0.34, "other_bonds_since_the_reactants": "W57–F75 and W58–F76 formed"}, {"state": "the path's start", "is": "a minimum", "energy_eV": -0.66, "lengths_Å": {"W73–F74": 2.01, "W73–W51": 3.45, "F74–W52": 2.23}, "other_bonds_since_the_reactants": "W51–F78 and O67–W73 formed"}, {"state": "intermediate 1", "is": "a minimum", "energy_eV": -0.49, "lengths_Å": {"W73–F74": 2.86, "W73–W51": 3.47, "F74–W52": 2.09}, "other_bonds_since_the_reactants": "W51–F74, W51–F78 and O67–W73 formed"}, {"state": "the saddle", "is": "a saddle", "energy_eV": -0.47, "lengths_Å": {"W73–F74": 2.97, "W73–W51": 3.57, "F74–W52": 2.09}, "imaginary_wavenumber_per_cm": 50, "bonded_neighbours_Å": {"W51": "F74 2.18, F78 2.44, O67 2.36, 10 W at 2.61 to 3.30", "W52": "F74 2.09, O68 2.12, 10 W at 2.63 to 3.25", "W73": "F75 1.84, F76 1.84, F77 1.84, F79 1.87, F78 1.94, O67 1.93", "F74": "W52 2.09, W51 2.18"}, "bader_charges_e": {"W51": 0.53, "W52": 0.6, "W73": 3.25, "F74": -0.72, "sum over the atoms from the gas": -0.53}, "moments_muB": {"cell": 0.42, "W51": 0.02, "W52": 0.0, "W73": 0.29, "F74": 0.0}, "work_function_eV": 5.59, "dipole_e_Å": -0.29, "other_bonds_since_the_reactants": "W51–F78 and O67–W73 formed"}, {"state": "the path's end", "is": "a minimum", "energy_eV": -0.92, "lengths_Å": {"W73–F74": 3.45, "W73–W51": 3.86, "F74–W52": 3.04}, "bonded_neighbours_Å": {"W51": "F74 2.08, O67 2.23, 10 W at 2.61 to 3.21", "W52": "O68 2.05, 10 W at 2.64 to 3.23", "W73": "F78 1.84, F75 1.84, F76 1.84, F77 1.86, F79 1.86, O67 1.97", "F74": "W51 2.08, W63 2.16"}, "bader_charges_e": {"W51": 0.55, "W52": 0.39, "W73": 3.32, "F74": -0.7, "sum over the atoms from the gas": -0.42}, "work_function_eV": 5.6, "dipole_e_Å": -0.3, "other_bonds_since_the_reactants": "W51–F74, W63–F74 and O67–W73 formed"}]}, "structures": {"about": "Positions in Å of the reacting groups and the atoms that hold them, with the vacuum along +z. The slab is periodic in its plane, so two bonded atoms may be printed a cell apart. The minima and saddles are r²SCAN+rVV10's.", "the path's start": "W51 5.31 -0.04 12.74; W52 4.45 2.62 12.75; W63 2.72 -0.06 12.70; O67 6.83 1.02 13.97; W73 6.17 1.14 15.87; F74 4.61 1.88 14.85; F75 7.15 -0.30 16.46; F76 4.95 0.49 17.08; F77 5.84 2.71 16.78; F78 5.24 -0.43 14.83; F79 7.86 1.93 15.97", "the saddle": "W51 5.31 -0.01 12.79; W52 4.44 2.67 12.70; W63 2.70 -0.07 12.68; O67 7.03 0.98 14.08; W73 6.86 0.55 15.96; F74 4.53 1.34 14.31; F75 7.00 -0.75 17.25; F76 5.38 1.17 16.85; F77 7.44 2.25 16.35; F78 5.66 -0.71 15.10; F79 8.69 0.17 15.83", "the path's end": "W51 5.36 0.03 12.72; W52 4.49 2.70 12.64; W63 2.75 -0.02 12.74; O67 6.90 0.88 14.10; W73 7.05 0.98 16.06; F74 4.12 0.24 14.39; F75 7.28 1.04 17.89; F76 5.45 1.90 16.16; F77 7.96 2.58 15.82; F78 6.17 -0.64 16.17; F79 8.69 0.11 15.92"}, "notes_on_the_results": {"doubts": ["W73–F74 parted between the path's start and intermediate 1, where no saddle was located, so the saddles given are those of other parts of the step.", "At the saddle none of the step's own bonds is clearly forming or breaking: each is either well beyond a bond's length or little changed by the unstable mode, in which F75 moves most. So it's either a very loose saddle or that of another motion on the way, such as a group's turning. Values that rest on it are this path's, and a better path may lie lower.", "The single point of intermediate 1 has a force of 0.40 eV/Å, where the run that made its structure had 0.03. That run had no spin, and the single point has moments.", "The single point of the saddle has a force of 0.37 eV/Å, where the run that made its structure had 0.02. That run had no spin, and the single point has moments.", "The single point of the path's end has a force of 0.09 eV/Å, where the run that made its structure had 0.01."]}, "run_times": ["search for the step's paths with the learned potential PET-MAD and D3(BJ), 2 runs (79 atoms): 2,506 to 4,795 s each on 16 vCPUs (AMD EPYC).", "first guesses at the step's saddles with the learned potential PET-MAD and D3(BJ), 2 runs (79 atoms): 231 to 498 s each on 16 vCPUs (AMD EPYC, Intel Xeon).", "searches for saddles and their ends with a learned potential, and not DFT, 6 runs (79 atoms): 30 to 356 s each on one shared H100.", "turning groups about their bonds, with no energies, 2 runs: 2 to 3 s each on 4 vCPUs (AMD EPYC, Intel Xeon).", "relaxations with a learned potential, and not DFT, 3 runs (79 atoms): 12 to 39 s each on one shared H100.", "checks of the proposed structures with the learned potential PET-MAD and D3(BJ), 3 runs (79 atoms): 19 to 130 s each on 8 vCPUs (AMD EPYC).", "r²SCAN+rVV10 relaxation in our DFT code, with the learned potential PET-MAD choosing the steps, 13 runs (72 to 79 atoms): 110 to 850 s each on 16 vCPUs (AMD EPYC, Intel Xeon).", "r²SCAN+rVV10 single point in our DFT code, with a search for lower electronic states, 21 runs (72 to 79 atoms): 596 to 2,888 s each on 16 vCPUs (AMD EPYC, AMD EPYC 9755, Intel Xeon, Intel Xeon 6975P-C, Intel Xeon Platinum 8488C).", "r²SCAN+rVV10 relaxation of a molecule in our DFT code, with the learned potential PET-MAD choosing the steps (7 atoms): 19 s on 8 vCPUs (AMD EPYC).", "r²SCAN+rVV10 single point of a molecule in our DFT code, with a search for lower electronic states (7 atoms): 31 s on 8 vCPUs (AMD EPYC).", "r²SCAN+rVV10 search for saddles and their ends in our DFT code, with the learned potential PET-MAD choosing the steps, 2 runs (79 atoms): 10,271 to 24,361 s each on 16 vCPUs (AMD EPYC, Intel Xeon).", "r²SCAN+rVV10 relaxation in our DFT code, with the learned potential PET-MAD choosing the steps, 6 runs (79 atoms): 427 to 1,322 s each on 32 vCPUs (AMD EPYC, Intel Xeon).", "r²SCAN+rVV10 single point in our DFT code, with a search for lower electronic states, 6 runs (79 atoms): 375 to 1,106 s each on 32 vCPUs (AMD EPYC, Intel Xeon).", "search for the lowest product with the learned potential PET-MAD and D3(BJ) (79 atoms): 388 s on 16 vCPUs (Intel Xeon).", "rev-vdW-DF2 single point in our DFT code, with a search for lower electronic states, 2 runs (72 to 79 atoms): 268 to 795 s each on 16 vCPUs (AMD EPYC, Intel Xeon).", "RPBE single point in our DFT code, with a search for lower electronic states, 2 runs (72 to 79 atoms): 243 to 374 s each on 16 vCPUs (AMD EPYC).", "rev-vdW-DF2 single point of a molecule in our DFT code, with a search for lower electronic states (7 atoms): 14 s on 8 vCPUs (AMD EPYC).", "RPBE single point of a molecule in our DFT code, with a search for lower electronic states (7 atoms): 11 s on 8 vCPUs (AMD EPYC).", "rev-vdW-DF2 single points on 3 structures in our DFT code, with a search for lower electronic states, 2 runs (79 atoms): 826 to 955 s each on 32 vCPUs (AMD EPYC, Intel Xeon).", "RPBE single points on 3 structures in our DFT code, with a search for lower electronic states, 2 runs (79 atoms): 774 to 853 s each on 32 vCPUs (AMD EPYC, Intel Xeon).", "r²SCAN+rVV10 force constants by finite differences in our DFT code, 2 runs (79 atoms): 3,440 to 4,458 s each on 32 vCPUs (AMD EPYC, Intel Xeon).", "r²SCAN+rVV10 force constants by finite differences in our DFT code, 6 runs (72 to 79 atoms): 345 to 7,381 s each on 16 vCPUs (AMD EPYC, Intel Xeon, Intel Xeon 6975P-C, Intel Xeon Platinum 8488C).", "r²SCAN+rVV10 force constants by finite differences in our DFT code (7 atoms): 131 s on 8 vCPUs (AMD EPYC)."]}